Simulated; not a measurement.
{"formula": "Li2TlAg3Br6", "space_group": "C2/m", "property": "effective masses", "method": {"name": "r²SCAN+rVV10 without spin–orbit coupling or phonons, as the bare bands' conductivity masses, averaged over each edge's carriers at 300 K", "program": "The DFT code and BoltzTraP2 26.3.1", "known_error": "Without spin–orbit coupling, masses in compounds of Tl, Pb, Bi, Po or At can be far off, and in our tests on two lead chalcogenides were about four times the measured ones or more."}, "notes": ["A carrier's mass is the harmonic mean over directions.", "The distance to the next band is the least at one k-point, among the states within 0.1 eV of the edge.", "Spin–orbit coupling on its heavy atoms can change the masses markedly.", "Coordinates of k are in the reciprocal axes of the conventional cell.", "The remaining notes are on the crystal's structure and ground state.", "r²SCAN+rVV10 puts Cu's and Ag's filled d levels too high, so such a compound's gap is typically 1 to 2 eV too narrow, and can close.", "With spin–orbit coupling a gap in r²SCAN+rVV10 is usually too narrow, so it needn't be nearer the real one than the gap without."], "values": {"electron_mass_mₑ": 0.61, "electron_masses_by_direction_mₑ": {"at 10° from the normal to the bc plane": 0.48, "at 10° from c": 0.63, "along b": 0.81}, "electron_density_of_states_mass_mₑ": 1.1, "effective_density_of_conduction_states_at_300_K_per_cm3": 2.7e+19, "conduction_bottom_at": "near k = (0.47, 0, 0.06)", "distance_to_the_next_conduction_band_eV": 0.54, "hole_mass_mₑ": 0.65, "hole_masses_by_direction_mₑ": {"along c": 0.36, "along b": 0.54, "normal to the bc plane": 31}, "hole_density_of_states_mass_mₑ": 2.0, "effective_density_of_valence_states_at_300_K_per_cm3": 7.1e+19, "valence_top_at": "near k = (1, 0.21, −0.5)", "distance_to_the_next_valence_band_eV": 0.54}, "structure": {"cell": {"a": 18.529, "b": 3.999, "c": 8.568, "beta": 105.41}, "sites": [["Li", "4i", 0.309, 0, 0.6537], ["Tl", "2a", 0, 0, 0], ["Ag", "2c", 0, 0, 0.5], ["Ag", "4i", 0.3293, 0, 0.1813], ["Br", "4i", 0.1652, 0, 0.5386], ["Br", "4i", 0.1811, 0, 0.1076], ["Br", "4i", 0.4777, 0, 0.2693]], "relaxed_in": "r²SCAN+rVV10", "starting_structure": "a calculated one from the Alexandria database"}, "ground_state": {"method": "r²SCAN+rVV10", "program": "dft", "energy_above_hull_meV_per_atom": 55, "magnetic_order": "none"}, "run_times": {"this_property": ["r²SCAN+rVV10 single point with band energies, 6 runs (12 atoms, 36 k-points): from 10 s (bands at 60 k-points) to 19 s (bands at 320 k-points) on 16 vCPUs (Intel Xeon), summing to 83 s.", "r²SCAN+rVV10 single point with band energies (12 atoms, 36 k-points, bands at 1 k-point): 9 s on 4 vCPUs (Intel Xeon).", "BoltzTraP2, band interpolation and Boltzmann transport (12 atoms, 3 bands, 719 irreducible k-points): 26 s on 4 vCPUs (AMD EPYC).", "Together these used 24 vCPU-minutes."]}}